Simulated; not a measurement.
{"formula": "Mg7Si8O22F2", "space_group": "Pnnm", "property": "Bader charges", "method": {"name": "r²SCAN, with Bader's analysis of the density", "program": "our DFT code", "known_error": "In our tests on over 100 crystals, our DFT code's and VASP's mean charges of an element differed by 0.01 e in the median, and by about 0.3 e at most, in perchlorates, where our DFT code's match a calculation with all the electrons."}, "notes": ["A Bader charge is not an oxidation state: in a salt it's usually smaller, and in an alloy it also counts how the atoms share the space.", "Our own script averages the atoms' charges, and gives any maximum of the density on a bond between two like atoms of a non-metal or metalloid to those atoms.", "The remaining notes are on the crystal's structure and ground state.", "The gap in r²SCAN is typically 20 to 30% too narrow, by our tests."], "values": {"mean_charges_e": {"Mg": 1.77, "Si": 3.34, "O": -1.7, "F": -0.91}, "mean_basin_volumes_Å3": {"Mg": 4.7, "Si": 2.7, "O": 15.9, "F": 15.1}}, "structure": {"cell": {"a": 5.303, "b": 9.352, "c": 17.848}, "sites": [["Mg", "2a", 0, 0, 0], ["Mg", "4e", 0, 0, 0.1773], ["Mg", "4f", 0, 0.5, 0.2408], ["Mg", "4f", 0, 0.5, 0.4117], ["Si", "8h", 0.1723, 0.2062, 0.3287], ["Si", "8h", 0.1754, 0.2862, 0.0845], ["O", "4g", 0.1453, 0.3453, 0], ["O", "8h", 0.0556, 0.65, 0.1352], ["O", "8h", 0.0639, 0.8448, 0.3803], ["O", "8h", 0.1672, 0.1131, 0.0853], ["O", "8h", 0.1702, 0.3802, 0.3259], ["O", "8h", 0.1824, 0.1218, 0.2511], ["F", "4g", 0.3357, 0.8963, 0]], "relaxed_in": "r²SCAN", "starting_structure": "a calculated one from the Alexandria database"}, "ground_state": {"method": "r²SCAN", "program": "our DFT code", "energy_above_hull_meV_per_atom": 0, "magnetic_order": "none"}, "run_times": {"this_property": ["Our DFT code, r²SCAN single point with Bader charges (78 atoms, 60 k-points): 60 s on 16 vCPUs (AMD EPYC)."]}}